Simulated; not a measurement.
{"formula": "AlC3NH8Cl2", "space_group": "P-1", "property": "band gap", "method": {"name": "HSE06, without phonons or spin–orbit coupling, but for the values that name the coupling", "program": "dft", "known_error": "In our tests on crystals of molecules or rare-gas atoms, HSE06's gap was 2 to 4.6 eV narrower than our G₀W₀'s and 3.8 narrower than one measured band gap, though 0.3 above one edge of absorption."}, "notes": ["HSE06's band edges were sought on its k-mesh, at points where the ground state's bands lie at or near their edges, and where its own levels pointed to a narrower gap. So a place that symmetry doesn't fix is usually taken from those bands, and is only rough.", "Coordinates of k are in the reciprocal axes of the conventional cell."], "structure": {"cell": {"a": 6.694, "b": 7.254, "c": 8.063, "alpha": 91.13, "beta": 112.58, "gamma": 110.58}, "sites": [["N", "2i", 0.1292, 0.143, 0.1555], ["H", "2i", 0.1501, 0.9028, 0.7635], ["H", "2i", 0.0615, 0.3461, 0.2993], ["H", "2i", 0.1266, 0.1569, 0.42], ["H", "2i", 0.2758, 0.629, 0.5711], ["H", "2i", 0.3851, 0.4351, 0.2052], ["H", "2i", 0.4403, 0.2464, 0.114], ["H", "2i", 0.4625, 0.8754, 0.5836], ["H", "2i", 0.4944, 0.6705, 0.4897], ["Al", "2i", 0.066, 0.863, 0.0967], ["C", "2i", 0.0369, 0.1884, 0.2859], ["C", "2i", 0.3806, 0.2834, 0.2137], ["C", "2i", 0.4559, 0.7239, 0.5966], ["Cl", "2i", 0.1198, 0.3152, 0.7639], ["Cl", "2i", 0.3631, 0.8033, 0.1214]], "relaxed_in": "r²SCAN+rVV10", "starting_structure": "a calculated one from the Materials Project"}, "values": {"band_gap_eV": 7.0, "gap_type": "indirect", "valence_top_at": "near k = (−0.25, 0.54, 0.42)", "conduction_bottom_at": "Γ", "least_direct_gap_eV": 7.22, "least_direct_gap_at": "near k = (0.06, 0.11, −0.27)", "band_gap_with_spin_orbit_eV": 7.0}, "ground_state": {"method": "r²SCAN+rVV10", "program": "dft", "energy_above_hull_meV_per_atom": 99, "band_gap_eV": 6.04, "magnetic_order": "none"}, "notes_on_the_results": {"notes": ["Spin–orbit coupling doesn't change the gap in r²SCAN on this structure, and so is taken not to change HSE06's."]}, "run_times": {"this_property": ["HSE06 single point with band energies (30 atoms, 18 k-points, bands at 8 k-points): 19 s on 16 vCPUs (AMD EPYC).", "r²SCAN single point, 2 runs (30 atoms): 6 s (36 k-points) and 11 s (120 k-points) on 16 vCPUs (AMD EPYC).", "r²SCAN single point with band energies, 3 runs (30 atoms, 36 k-points): from 6 s (bands at 30 k-points) to 20 s (bands at 38 k-points) on 16 vCPUs, summing to 38 s.", "r²SCAN+SOC single point with band energies (30 atoms, 36 k-points, with a search for the band edges over many further k-points): 15 s on 16 vCPUs (Intel Xeon).", "Together these used 24 vCPU-minutes.", "Of these, the runs added for a study of the band edges with spin–orbit coupling (methods run: r²SCAN, r²SCAN+SOC) used 19 vCPU-minutes.", "A calculation may also rest on runs that weren't added for it."]}}